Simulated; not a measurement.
{"formula": "AgGaSnSe4", "space_group": "I-4", "property": "orbital make-up of the electronic states", "method": {"name": "r²SCAN+rVV10, with Löwdin's projections of the states", "program": "our DFT code", "known_error": "In our tests on 61 crystals, our DFT code and VASP agreed within 0.05 eV on a centre and 1 point on a share nine times in ten, but another choice of orbitals often changes a share by 10 to 60% of itself, and typically moves a centre by 0.1 eV, or by 0.3 for an early metal's d and 0.7 for a metal's p."}, "notes": ["Our DFT code projects the states on free atoms' orbitals, made orthogonal by Löwdin's method, and our own script averages over energy, so counts and shares are approximate.", "A shell's centre is the mean energy of the middle 80% of its filled states, over all its element's atoms, and its marks are the means around their 10% and 90% points. Its count includes its share of the bonds, so a formally empty shell has one too.", "Energies are from the valence-band top, and states are counted down to −12 eV, or −17 for Ga 4s, Ga 4p, Sn 5s, Sn 5p and Se 4p. A shell may have gaps between its marks, so its centre is a mean and needn't be a level. Weight in a distant band can pull a mark far out, and the centre too.", "The shares of the highest filled and the lowest empty state are means over any states that are degenerate with them. Those within 0.3 eV can differ, since a flatter band nearby can outweigh that state.", "The rest of the states lies in shells that aren't named, such as most elements' outer s, or in no orbital, as between the atoms. Most metals' empty p shells aren't projected on, so their neighbours' counts and shares take in part of that weight.", "These states are calculated without spin–orbit coupling, which would split Se 4p and Sn 5p.", "The remaining notes are on the crystal's structure and ground state.", "r²SCAN+rVV10 puts Cu's and Ag's filled d levels too high, so such a compound's gap is typically 0.6 to 1.1 eV too narrow, and can close."], "values": {"filled_shells": {"Ag 4d": {"electrons_per_atom": 9.8, "centre_eV": -2.96, "lower_mark_eV": -3.9, "upper_mark_eV": -1.0}, "Ga 4s": {"electrons_per_atom": 1.0, "centre_eV": -7.24, "lower_mark_eV": -13.5, "upper_mark_eV": -4.5}, "Ga 4p": {"electrons_per_atom": 1.8, "centre_eV": null, "lower_mark_eV": null, "upper_mark_eV": -1.6}, "Sn 5s": {"electrons_per_atom": 1.3, "centre_eV": -7.91, "lower_mark_eV": -13.4, "upper_mark_eV": -4.9}, "Sn 5p": {"electrons_per_atom": 2.0, "centre_eV": null, "lower_mark_eV": null, "upper_mark_eV": -1.6}, "Se 4p": {"electrons_per_atom": 4.5, "centre_eV": -2.44, "lower_mark_eV": -5.4, "upper_mark_eV": -0.4}}, "shares_within_0.3_eV_of_the_valence_band_top_percent": {"Se 4p": 79, "Ag 4d": 16, "Sn 5p": 1, "Ga 4p": 1, "the rest": 3}, "shares_within_0.3_eV_of_the_conduction_band_bottom_percent": {"Se 4p": 41, "Sn 5s": 19, "Ga 4s": 8, "Ag 4d": 1, "Sn 5p": 1, "the rest": 30}, "shares_of_the_highest_filled_state_percent": {"Se 4p": 81, "Ag 4d": 15, "the rest": 3}, "shares_of_the_lowest_empty_state_percent": {"Se 4p": 36, "Sn 5s": 19, "Ga 4s": 8, "Ag 4d": 1, "the rest": 36}}, "structure": {"cell": {"a": 5.878, "c": 10.817}, "sites": [["Ag", "2a", 0, 0, 0], ["Ga", "2c", 0, 0.5, 0.25], ["Sn", "2b", 0, 0, 0.5], ["Se", "8g", 0.2379, 0.2498, 0.6432]], "relaxed_in": "r²SCAN+rVV10", "starting_structure": "a calculated one from the Materials Project"}, "ground_state": {"method": "r²SCAN+rVV10", "program": "our DFT code", "energy_above_hull_meV_per_atom": 11, "magnetic_order": "none"}, "notes_on_the_results": {"notes": ["Part of Ga 4p lies far down, among the s bands, which pull its lower mark down to −12.9 eV, and can pull its centre too, which comes out at −5.62 eV, so neither is given as a value.", "Part of Sn 5p lies far down, among the s bands, which pull its lower mark down to −12.8 eV, and can pull its centre too, which comes out at −4.89 eV, so neither is given as a value."]}, "run_times": {"this_property": ["Our DFT code, r²SCAN+rVV10 single point with density of states (7 atoms, 5×5×5 k-mesh, 11×11×11 k-mesh for the density of states): 20 s on 16 vCPUs (AMD EPYC)."]}}